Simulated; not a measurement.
{"formula": "CaGeF6", "space_group": "Fm-3m", "property": "elastic stiffness", "method": {"name": "r²SCAN, from the stresses under strains of about 1% with the atoms relaxed, at 0 K", "program": "dft", "known_error": "In our tests of r²SCAN on semiconductors and insulators without moments, the bulk modulus was typically 6% from the measured one (167 crystals), and the shear modulus 4%, mostly too high (57)."}, "notes": ["The constants are the independent ones, in Voigt's notation.", "The first three moduli are a polycrystal's, as Hill's means of Reuss's and Voigt's bounds, and they give the sound speeds and the Debye temperature. The hydrostatic bulk modulus is a single crystal's, in the limit of zero pressure. The minimum conductivity is Cahill's estimate of what vibrations alone would carry in the same solid fully disordered, at high temperature, and isn't the crystal's.", "An elastically stable crystal can still have unstable vibrations.", "The remaining notes are on the crystal's structure and ground state.", "The gap of a halide in r²SCAN is typically 25 to 35% too narrow, by our tests."], "caution": "Some of these results are doubtful; see the notes after them.", "structure": {"cell": {"a": 8.081}, "sites": [["Ca", "4a", 0, 0, 0], ["Ge", "4b", 0.5, 0.5, 0.5], ["F", "24e", 0.2776, 0, 0]], "relaxed_in": "r²SCAN", "starting_structure": "a calculated one from the Open Quantum Materials Database"}, "values": {"bulk_modulus_GPa": 66.2, "shear_modulus_GPa": 27.2, "young_modulus_GPa": 71.7, "poisson_ratio": 0.32, "elastically_stable": true, "elastic_constants_GPa": {"C11": 173, "C12": 12.9, "C44": 10.5}, "density_g_per_cm3": 2.85, "hydrostatic_bulk_modulus_GPa": 66.2, "bulk_modulus_bounds_GPa": [66.2, 66.2], "shear_modulus_bounds_GPa": [16.0, 38.3], "universal_anisotropy_index": 6.9, "bulk_over_shear_modulus": 2.44, "young_moduli_along_x_y_z_GPa": [171, 171, 171], "linear_compressibilities_along_x_y_z_per_TPa": [5.04, 5.04, 5.04], "longitudinal_sound_speed_km_per_s": 5.99, "transverse_sound_speed_km_per_s": 3.08, "mean_sound_speed_km_per_s": 3.45, "debye_temperature_K": 404, "minimum_lattice_thermal_conductivity_W_per_m_K": 1.0}, "ground_state": {"method": "r²SCAN", "program": "dft", "energy_above_hull_meV_per_atom": 7, "magnetic_order": "none"}, "notes_on_the_results": {"notes": ["The crystal is so anisotropic that its polycrystal's shear modulus, and what follows from that, is only a rough guide.", "The remaining notes are on the crystal's structure and ground state.", "The crystal lies 7 meV per atom above another structure of this formula, one built by analogy with a form of CaSnF₆, in space group R-3."]}, "run_times": {"this_property": ["r²SCAN relaxation in a fixed cell for the elastic constants, 2 runs (8 atoms, 5×5×5 k-mesh, 3 steps): 12 to 15 s each on 4 vCPUs (AMD EPYC)."]}}